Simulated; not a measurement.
{"formula": "SrHI3O9", "space_group": "P2_1/c", "property": "an insulator's quasiparticle gap, with spin–orbit coupling", "method": {"name": "G₀W₀ with spin–orbit coupling, starting from the crystal as relaxed in r²SCAN", "program": "dft", "run_in": "G₀W₀ with spin–orbit coupling", "as_run": ["G₀W₀ from r²SCAN, by the DFT code, on the structure that r²SCAN relaxed in the DFT code, with the screening's full dependence on frequency and without phonons. Each band edge is then moved as spin–orbit coupling moves it in r²SCAN."], "by_quantity": ["band gap, least direct gap: G₀W₀ from r²SCAN, plus r²SCAN's shift by spin–orbit coupling"], "in_general": "One step of many-body perturbation theory corrects the band edges, usually r²SCAN's. With elements beyond Ni, each then moves as spin–orbit coupling moves it in r²SCAN. Excitons and phonons are left out. On 23 heavy-atom crystals it missed measured gaps by 0.2 eV on average and 0.9 at worst, mostly too wide. Beyond those, CsF's was 0.8 too narrow. Copper's filled d levels make gaps about 1 eV too narrow, probably partly because our basis is incomplete. The DFT code calculates the quasiparticle levels, and r²SCAN's with and without the coupling. Our own scripts extrapolate the first in plane waves and k-points, interpolate them onto the crystal's denser bands, and add the coupling's effect.", "caveats": ["No parameter was fitted to measurement, but r²SCAN is G₀W₀'s usual start here because it came nearest to measured gaps in tests, which may have included this crystal."]}, "notes": ["G₀W₀ from r²SCAN, by the DFT code, on the structure that r²SCAN relaxed in the DFT code, with the screening's full dependence on frequency and without phonons. Each band edge is then moved as spin–orbit coupling moves it in r²SCAN."], "structure": {"cell": {"a": 7.085, "b": 16.1, "c": 7.385, "beta": 93.13}, "sites": [["Sr", "4e", 0.2401, 0.0437, 0.376], ["H", "4e", 0.0545, 0.63, 0.8138], ["I", "4e", 0.1515, 0.2307, 0.0324], ["I", "4e", 0.2667, 0.5256, 0.3772], ["I", "4e", 0.3814, 0.6859, 0.8641], ["O", "4e", 0.1147, 0.5144, 0.1736], ["O", "4e", 0.1401, 0.1849, 0.259], ["O", "4e", 0.1528, 0.1628, 0.6152], ["O", "4e", 0.1764, 0.0547, 0.0191], ["O", "4e", 0.1785, 0.6114, 0.769], ["O", "4e", 0.2198, 0.7455, 0.4695], ["O", "4e", 0.4094, 0.2213, 0.0129], ["O", "4e", 0.4459, 0.615, 0.0454], ["O", "4e", 0.478, 0.0245, 0.8011]], "relaxed_in": "r²SCAN", "starting_structure": "a calculated one from the Open Quantum Materials Database"}, "values": {"band_gap_by_G₀W₀_plus_r²SCAN's_shift_by_spin–orbit_coupling_in_eV": 5.3, "least_direct_gap_by_G₀W₀_plus_r²SCAN's_shift_by_spin–orbit_coupling_in_eV": 5.3, "excess_of_the_least_direct_gap_over_the_band_gap_by_G₀W₀_plus_r²SCAN's_shift_by_spin–orbit_coupling_in_eV": 0}, "notes_on_the_results": {"notes": ["Band gap in G₀W₀, with spin–orbit coupling: 5.30 eV, direct, at the zone-boundary point k = (0.5, 0, 0). Other k-points, in another valley or along a flat band, lie so near an edge in energy that whether the gap is direct is too close to tell. Here k is in the reciprocal axes of the conventional cell. Without the coupling the band gap is 5.35 eV. The steps and the error that follow are of that gap.", "In r²SCAN, G₀W₀'s two edge states lie 3.70 eV apart. With bare exact exchange in place of r²SCAN's exchange and correlation they would lie 11.9 eV apart, so screening takes back 6.5 eV. The quasiparticles' weights Z are 0.77 at the top and 0.82 at the bottom.", "Convergence: 8 k-points, with the screening and the empty bands cut off at 100 eV, give an unconverged 5.13 eV. Extrapolating the mesh, from 4 and 8 points, changes that by −0.04 eV. Extrapolating the basis, by runs with harder PAW files and cutoffs of up to 260 eV on a coarser mesh, and by a remainder that is fitted to higher cutoffs in small cells, changes it by +0.26 eV. The numerical error is about ±0.08 eV, mostly from the basis."], "on_the_method": {"caveats": ["The numerical error is about ±0.08 eV, mostly from the basis."], "uncertainty_of_the_calculation": {"band gap": "0.08 eV"}}}, "run_times": {"this_calculation": ["G₀W₀@r²SCAN quasiparticle energies with their ground state, 4 runs (56 atoms): from 38 s (4 k-points, 2,142 bands, 100 eV screening cutoff) to 14 min (2 k-points, 8,239 bands, 260 eV screening cutoff) on 60 vCPUs (AMD EPYC), summing to 19 min.", "G₀W₀@r²SCAN quasiparticle energies with their ground state, 2 runs (56 atoms, 2 k-points): 35 s (2,142 bands, 100 eV screening cutoff) and 1.9 min (2,287 bands, 105 eV screening cutoff) on 16 vCPUs.", "r²SCAN single point with band energies (56 atoms, 12 k-points, bands at 3 k-points): 15 s on 16 vCPUs (Intel Xeon).", "r²SCAN+SOC single point with band energies (56 atoms, 12 k-points, with a search for the band edges over many further k-points): 2.8 min on 16 vCPUs (Intel Xeon).", "Together these used 21 vCPU-hours."]}}